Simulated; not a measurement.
{"formula": "La6Ru2Zn", "space_group": "C2/m", "property": "plasma frequency and Fermi velocity", "method": {"name": "r²SCAN", "program": "The DFT code and BoltzTraP2 26.3.1", "known_error": "In our tests on 28 metals, its plasma frequencies missed the measured ones by 13% in the median and were mostly too high, most of all in the magnets Fe and FeSn, at 1.7 and 2.6 times the measured."}, "notes": ["BoltzTraP2 interpolated the bands from 4838 irreducible k-points. The sums over the Fermi surface are at 300 K, without spin–orbit coupling. The plasma frequency is Drude's, unscreened. All electrons are taken to have one mean free path λ, which isn't calculated. Correlations that make electrons heavier are left out."], "structure": {"cell": {"a": 10.468, "b": 5.306, "c": 9.23, "beta": 99.49}, "sites": [["La", "4i", 0.0648, 0, 0.3424], ["La", "4i", 0.3089, 0, 0.8861], ["La", "4i", 0.3822, 0, 0.3368], ["Ru", "4i", 0.2732, 0, 0.6207], ["Zn", "2a", 0, 0, 0]], "relaxed_in": "r²SCAN", "starting_structure": "a calculated one from the Alexandria database"}, "values": {"plasma_frequency_eV": 2.87, "rms_fermi_velocity_1e5_m_per_s": 3.24, "resistivity_times_mean_free_path_1e-16_ohm_m2": 20.3, "lowest_plasma_frequency_eV": 2.7, "highest_plasma_frequency_eV": 2.99, "resistivity_times_mean_free_path_along_best_axis_1e-16_ohm_m2": 18.5, "resistivity_times_mean_free_path_along_worst_axis_1e-16_ohm_m2": 23.5}, "ground_state": {"method": "r²SCAN", "program": "dft", "energy_above_hull_meV_per_atom": 56, "magnetic_order": "none"}, "notes_on_the_results": {"notes": ["The plasma frequency is 2.99 eV along b, 2.92 at 17° from a and 2.70 at 17° from the normal to the ab plane, with a root mean square of 2.87. On their own k-mesh, these sums have 0.85 states per eV and atom at the Fermi level.", "The resistivity times λ is 18.5 × 10⁻¹⁶ Ω m² along b, 19.4 at 14° from a and 23.5 at 14° from the normal to the ab plane, with a harmonic mean of 20.3."]}, "run_times": {"this_property": ["r²SCAN single point with band energies, 11 runs (9 atoms, 180 k-points): from 19 s (bands at 262 k-points) to 61 s (bands at 320 k-points) on 16 vCPUs (AMD EPYC), summing to 7.4 min.", "BoltzTraP2, band interpolation and Boltzmann transport, 4 runs (9 atoms, 7 bands): from 4 s (86 irreducible k-points) to 14 s (1,713 irreducible k-points) on 4 vCPUs (AMD EPYC), summing to 26 s.", "BoltzTraP2, band interpolation and Boltzmann transport (9 atoms, 7 bands, 4,838 irreducible k-points): 54 s on 32 vCPUs (Intel Xeon).", "Together these used 2.5 vCPU-hours."]}}